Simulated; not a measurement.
{"formula": "Sr2Mn3O8", "space_group": "C2/m", "property": "quasiparticle band gap", "method": {"name": "G₀W₀ from r²SCAN, without phonons or spin–orbit coupling, but for the values that name the coupling", "program": "VASP 6.6.1", "known_error": "In our tests on 16 magnetic insulators of 3d metals, G₀W₀ from r²SCAN missed the measured gap, mostly an optical one, by 0.35 eV on average and by 1.1 at worst, and was usually too narrow."}, "notes": ["The d orbitals of Mn are filled as in the ground state, but neither r²SCAN nor G₀W₀ has a U.", "Whether the gap is direct is judged in the zone of the magnetic cell, which is twice as large as the crystal's primitive cell and folds its bands.", "Excitations within a partly filled d shell can absorb light far below this gap.", "VASP gives the quasiparticle levels, in the ground state's magnetic order, and our own scripts extrapolate them in k-points and basis and interpolate them between k-points.", "The remaining notes are on the crystal's structure and ground state.", "r²SCAN+U can choose the wrong magnetic order, or give one to a crystal that really has none."], "caution": "Some of these results are doubtful; see the notes after them.", "structure": {"cell": {"a": 11.607, "b": 5.912, "c": 5.023, "beta": 109.32}, "sites": [["Sr", "4i", 0.2769, 0, 0.8282], ["Mn", "2a", 0, 0, 0], ["Mn", "4h", 0, 0.2578, 0.5], ["O", "4i", 0.0915, 0, 0.3971], ["O", "4i", 0.4006, 0, 0.5274], ["O", "8j", 0.0928, 0.2198, 0.8845]], "relaxed_in": "r²SCAN+U (U = 1.7 eV on Mn)", "starting_structure": "a calculated one from the Alexandria database"}, "values": {"band_gap_eV": 3.1, "gap_type": "indirect, but nearly direct", "least_direct_gap_eV": 3.16, "numerical_error_eV": 0.19, "band_gap_with_spin_orbit_eV": 3.1, "band_gap_in_r²SCAN_eV": 1.94, "quasiparticle_weight_at_valence_top": 0.7, "quasiparticle_weight_at_conduction_bottom": 0.7}, "ground_state": {"method": "r²SCAN+U", "program": "our DFT code", "energy_above_hull_meV_per_atom": 17, "band_gap_eV": 2.02, "magnetic_order": "antiferromagnetic"}, "notes_on_the_results": {"notes": ["Other k-points, in another valley or along a flat band, lie so near an edge in energy that whether the gap is direct is too close to tell.", "By their charge within the atoms' spheres, at the nearest k-points that were calculated, the states at the top are 57% O p and 26% Mn d, and those at the bottom 66% Mn d and 15% O p. In these runs r²SCAN's own gap is 1.94 eV. The electrons' permittivity ε∞, in the RPA on r²SCAN's orbitals, is 4.8 on the finest mesh. The quasiparticles' weights Z are 0.70 at the top and 0.70 at the bottom.", "Convergence: meshes of 8 and 12 k-points, with the screening and the empty bands cut off at 100 eV, put the two edge states 3.25 eV apart. Extrapolating the mesh changes that by −0.01 eV, and extrapolating the basis by −0.14 eV. These steps are numerical, and only their sum is G₀W₀'s gap. The basis's effect was found on a coarse mesh, in the chemical cell with parallel spins, with cutoffs of up to 350 eV, and carried to these states by a fit on their orbitals. The gap's numerical error is about ±0.19 eV, mostly from the basis.", "With spin–orbit coupling and the spins along c, the gap is 3.10 eV. The shifts are those of like states in PBEsol+U, at the edges' k-points and others near them in energy. They are found in a fixed potential, so any reordering of the d orbitals is left out. Self-consistent r²SCAN+U was tried first, but didn't finish, or didn't reach this state or find its like levels."]}, "run_times": {"this_property": ["Our DFT code, r²SCAN+U single point with band energies (26 atoms, 128 k-points, bands at 5 k-points, spin-polarised): 53 s on 16 vCPUs (Intel Xeon)."]}}